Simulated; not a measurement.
{"formula": "ZnSnTeO6", "space_group": "P321", "property": "Mössbauer parameters", "of": {"nucleus": "119Sn"}, "method": {"name": "r²SCAN", "program": "dft", "known_error": "In our tests its isomer shifts missed 27 measured ones by 0.12 mm/s on average, and its splittings were typically a quarter off, and too large for tin(II)."}, "notes": ["The parameters are for atoms at rest. Velocities are for the γ ray of 23.87 keV. The splitting has the sign of eQVzz, for the excited level's tabulated quadrupole moment Q of −132 mb (Stone, IAEA, INDC(NDS)-0833, 2021).", "The isomer shift is against CaSnO₃ or SnO₂, from the density at the nucleus by a straight line that is fitted to the measured shifts of 27 sites. How well it ranks similar crystals hasn't been tested.", "Spin–orbit coupling is left out, which can move the gradients at and beside Sn and Te. In our tests it moved some heavy elements' by next to nothing, and Bi's in Bi₂Se₃ by over half.", "The remaining notes are on the crystal's structure and ground state.", "The gap of an oxide of Zn, Cd, In or tetravalent Sn in r²SCAN is often half the real one."], "structure": {"cell": {"a": 8.767, "c": 4.685}, "sites": [["Zn", "3e", 0.3701, 0, 0], ["Sn", "3f", 0.6986, 0, 0.5], ["Te", "1a", 0, 0, 0], ["Te", "2d", "1/3", "2/3", 0.4872], ["O", "6g", 0.0935, 0.2097, 0.2259], ["O", "6g", 0.1225, 0.5852, 0.2623], ["O", "6g", 0.2217, 0.4543, 0.7167]], "relaxed_in": "r²SCAN", "starting_structure": "a guess, made by putting other elements into another crystal's structure, and relaxing or resizing it with learned potentials"}, "values": {"sites": {"Sn": {"isomer_shift_mm_per_s": 0.09, "quadrupole_splitting_mm_per_s": 0.31, "Vzz_1e21_V_per_m2": -3.71, "asymmetry": 0.03, "Vzz_axis": "at 61° to its shortest bond (to O)"}}}, "ground_state": {"method": "r²SCAN", "program": "dft", "energy_above_hull_meV_per_atom": 0, "magnetic_order": "none"}, "notes_on_the_results": {"notes": ["By Löwdin's projections, Sn's valence shell holds 0.82 s and 1.45 p electrons, of which the p orbital along the axis of Vzz holds 0.48 electrons, and the two across it 0.48 each on average. These counts move charge from anions to cations, so they compare only between sites with like neighbours, and to about 0.03 electron. In our tests an imbalance of under 0.2 electron followed the gradient poorly. In a few test crystals an s electron was worth about +3.6 mm/s of shift, and a p electron −0.4."]}, "run_times": {"this_property": ["r²SCAN single point with electric field gradients (27 atoms, 180 k-points): 15 s on 16 vCPUs (AMD EPYC).", "r²SCAN single point (27 atoms, 180 k-points): 18 s on 16 vCPUs (AMD EPYC).", "Together these used 8.8 vCPU-minutes."]}}